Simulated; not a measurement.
{"formula": "RhPdGa2", "space_group": "P4/mmm", "property": "plasma frequency and Fermi velocity", "method": {"name": "r²SCAN", "program": "The DFT code and BoltzTraP2 26.3.1", "known_error": "In our tests on 28 metals, its plasma frequencies missed the measured ones by 13% in the median and were mostly too high, most of all in the magnets Fe and FeSn, at 1.7 and 2.6 times the measured."}, "notes": ["BoltzTraP2 interpolated the bands from 324 irreducible k-points. The sums over the Fermi surface are at 300 K, without spin–orbit coupling. The plasma frequency is Drude's, unscreened. All electrons are taken to have one mean free path λ, which isn't calculated. Correlations that make electrons heavier are left out."], "values": {"plasma_frequency_eV": 6.15, "rms_fermi_velocity_1e5_m_per_s": 7.18, "resistivity_times_mean_free_path_1e-16_ohm_m2": 11.2, "lowest_plasma_frequency_eV": 5.34, "highest_plasma_frequency_eV": 7.52, "resistivity_times_mean_free_path_along_best_axis_1e-16_ohm_m2": 8.68, "resistivity_times_mean_free_path_along_worst_axis_1e-16_ohm_m2": 13.1}, "structure": {"cell": {"a": 2.894, "c": 6.727}, "sites": [["Rh", "1a", 0, 0, 0], ["Pd", "1b", 0, 0, 0.5], ["Ga", "2h", 0.5, 0.5, 0.2399]], "relaxed_in": "r²SCAN", "starting_structure": "a calculated one from the Alexandria database"}, "ground_state": {"method": "r²SCAN", "program": "dft", "energy_above_hull_meV_per_atom": 64, "magnetic_order": "none"}, "notes_on_the_results": {"notes": ["The plasma frequency is 5.34 eV in the ab plane and 7.52 along c, with a root mean square of 6.15. On their own k-mesh, these sums have 0.40 states per eV and atom at the Fermi level.", "The resistivity times λ is 13.1 × 10⁻¹⁶ Ω m² in the ab plane and 8.68 along c, with a harmonic mean of 11.2."]}, "run_times": {"this_property": ["r²SCAN single point with band energies, 3 runs (4 atoms, 768 k-points): from 11 s (bands at 126 k-points) to 19 s (bands at 324 k-points) on 4 vCPUs (Intel Xeon), summing to 42 s.", "BoltzTraP2, band interpolation and Boltzmann transport, 2 runs (4 atoms, 5 bands): 8 s (126 irreducible k-points) and 12 s (324 irreducible k-points) on 4 vCPUs (AMD EPYC).", "Together these used 4.1 vCPU-minutes."]}}